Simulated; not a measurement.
{"formula": "Ca3Mo2Si4O14", "space_group": "C2/c", "property": "relaxed structure and formation energy", "method": {"name": "r²SCAN+U (U = 2.7 eV on Mo)", "program": "dft", "known_error": "On oxides and halides with a U in our tests, it missed measured formation enthalpies by 0.03 eV per atom and volumes by 1% on average. Its competing phases and elements may have used any of our builds. Put on one zero, their energies agreed within 0.13 meV per atom in nine of ten, but about one magnetic run in fifty ended in another state."}, "notes": ["The hull is built from a list of measured and predicted phases of these elements, in the same method. Most of those were relaxed by a learned potential and then loosely by DFT, which in a few left the potential's cell as it was.", "The energies of the metals with a U, and of O₂, F₂ and Cl₂, each have a shift that is fitted to measured formation enthalpies.", "A label such as Ca1 counts that element's sites, in the structure's order.", "The formation energy is relative to fcc Ca, Mo's fitted energy, diamond Si and O₂'s fitted energy.", "Our list of phases has no other structure of this formula, so none was compared.", "The gap in r²SCAN+U may be too narrow, but a U on Mo or W can also open a gap in a crystal that is really a metal.", "r²SCAN+U can choose the wrong magnetic order, or give one to a crystal that really has none."], "caution": "Some of these results are doubtful; see the notes after them.", "values": {"formation_energy_eV_per_atom": -2.983, "energy_above_hull_meV_per_atom": 71, "band_gap_eV": 3.1, "gap_is_direct": false, "least_direct_gap_eV": 3.12, "density_g_per_cm3": 3.84, "volume_Å3_per_atom": 12.19, "magnetic_order": "ferrimagnetic", "kind_of_order_is_decided_in_this_method": true, "net_moment_μB_per_formula_unit": 0.0, "dimensions_of_bonding": 3, "is_polar": false, "nearest_neighbours_Å": {"Si–O": 1.59, "Mo–O": 2.04, "Ca–O": 2.18}, "neighbours": {"Ca1": "8 O at 2.37 to 2.96 Å [2 more O at 3.46 Å]", "Ca2": "8 O at 2.18 to 2.93 Å", "Mo1": "6 O (2 at 2.04, 2 at 2.16 and 2 at 2.18 Å) [MoO₆ octahedron, angles 85 to 95°]", "Mo2": "6 O (2 at 2.05, 2 at 2.19 and 2 at 2.22 Å) [MoO₆ octahedron, angles 81 to 103°]", "Si1 and Si2": "4 O at 1.59 to 1.68 Å [SiO₄ tetrahedron, angles 103 to 121°]", "O1": "1 Si at 1.60 Å, 1 Mo at 2.19 Å (Si–O–Mo 110°) and 1 Ca at 2.49 Å", "O2": "2 Mo at 2.04 and 2.05 Å and 2 Ca at 2.18 and 2.70 Å", "O3": "1 Si at 1.62 Å, 1 Mo at 2.18 Å and 2 Ca at 2.37 and 2.63 Å", "O4": "1 Si at 1.62 Å, 2 Mo at 2.16 and 2.22 Å and 1 Ca at 2.61 Å", "O5": "2 Si at 1.65 and 1.67 Å (121° apart) and 1 Ca at 2.56 Å", "O6": "1 Si at 1.59 Å and 3 Ca (1 at 2.34, 1 at 2.36 and 1 at 2.96 Å)", "O7": "2 Si at 1.67 and 1.68 Å (124° apart) and 2 Ca at 2.62 and 2.93 Å"}, "shortest_distances_of_other_pairs_Å": {"Si–Si": 2.88, "Mo–Mo": 2.99, "Mo–Si": 3.12, "Ca–Si": 3.29, "Ca–Mo": 3.46, "Ca–Ca": 3.55}, "lowest_mixture_of_other_formulas": [{"formula": "Ca3Mo2Si3O12", "space_group": "Ia-3d", "share_of_atoms": 0.87, "formation_energy_eV_per_atom": -3.044, "structure_is_from": "the Materials Project"}, {"formula": "SiO2", "space_group": "P3_221", "share_of_atoms": 0.13, "formation_energy_eV_per_atom": -3.12, "structure_is_from": "the Materials Project"}], "energy_above_that_mixture_meV_per_atom": 71}, "structure": {"cell": {"a": 17.311, "b": 7.633, "c": 10.168, "beta": 123.39}, "sites": [["Ca", "4e", 0, 0.3079, 0.25], ["Ca", "8f", 0.2046, 0.0345, 0.4659], ["Mo", "4a", 0, 0, 0], ["Mo", "4e", 0, 0.7946, 0.25], ["Si", "8f", 0.1297, 0.352, 0.653], ["Si", "8f", 0.1802, 0.2878, 0.1557], ["O", "8f", 0.0578, 0.424, 0.6921], ["O", "8f", 0.0734, 0.0007, 0.7406], ["O", "8f", 0.0908, 0.2069, 0.5143], ["O", "8f", 0.1004, 0.1743, 0.0078], ["O", "8f", 0.1714, 0.4913, 0.0946], ["O", "8f", 0.19, 0.285, 0.3205], ["O", "8f", 0.2229, 0.2839, 0.8239]], "relaxed_in": "r²SCAN+U (U = 2.7 eV on Mo)", "before_relaxation": {"source": "a calculated one from the Materials Project", "space_group": "C2/c", "cell": {"a": 17.55, "b": 7.824, "c": 10.293, "beta": 123.73}, "sites": [["Ca", "4e", 0, 0.3339, 0.25], ["Ca", "8f", 0.2017, 0.0402, 0.4642], ["Mo", "4a", 0, 0, 0], ["Mo", "4e", 0, 0.7948, 0.25], ["Si", "8f", 0.1292, 0.3493, 0.6497], ["Si", "8f", 0.1791, 0.2909, 0.1556], ["O", "8f", 0.058, 0.4175, 0.6907], ["O", "8f", 0.0752, 0.0057, 0.7383], ["O", "8f", 0.089, 0.2101, 0.5068], ["O", "8f", 0.1017, 0.175, 0.0079], ["O", "8f", 0.1697, 0.4921, 0.0928], ["O", "8f", 0.1864, 0.2893, 0.3184], ["O", "8f", 0.2227, 0.2787, 0.8182]]}}, "notes_on_the_results": {"notes": ["DFT reaches this structure both by itself and after a learned potential has taken the relaxation's first steps. No distortion of lower symmetry was looked for, except any that an order of spins or orbitals brings, so the crystal may be unstable against one.", "Through its 8 O, Ca1 shares faces with 2 Ca, edges with 4 Mo, and corners with 2 Ca and 6 Si. Through its 8 O, Ca2 shares a face with 1 Ca, edges with 2 Ca, 2 Mo and 2 Si, and corners with 1 Ca, 1 Mo and 6 Si. Through its 6 O, Mo1 shares edges with 4 Ca and 2 Mo, and corners with 2 Ca and 4 Si. Through its 6 O, Mo2 shares edges with 4 Ca and 2 Mo, and corners with 4 Si. Through its 4 O, Si1 shares corners with 6 Ca, 2 Mo and 2 Si (Si–O–Si 121 to 124°). Through its 4 O, Si2 shares edges with 2 Ca, and corners with 3 Ca, 2 Mo and 2 Si (Si–O–Si 121 to 124°).", "Its opposed Mo moments are equal, as in an antiferromagnet, and it counts as ferrimagnetic only because no symmetry relates their sites.", "Occupations of the d shells' natural orbitals, out of 1 for each spin, with U = 2.7 eV on Mo: Mo1, majority 0.99, 0.98, 0.95, 0.32, 0.25 and minority 0.28, 0.22, 0.15, 0.14, 0.08; Mo2, majority 0.98, 0.97 × 2, 0.32, 0.25 and minority 0.28, 0.22, 0.12 × 3.", "The band gap runs from the top of the valence bands at the zone-boundary point k = (0.5, 0.5, 0) in the spin of the positive moments to the bottom of the conduction bands at Γ in the other. The least direct gap within one spin lies at Γ. Here k is in the reciprocal axes of the conventional cell.", "A U works against bonds between atoms of Mo or W, and favours moments in their place. In our tests the U stretched the Mo–Mo pairs of four halides 0.6 to 0.7 Å beyond their measured lengths, which r²SCAN alone missed by 0.2 to 0.3. It stretched two other crystals' by 0.2, and left several as they were. In this crystal, atoms of Mo or W have moments, and their polyhedra share edges or faces. Not all such neighbours really bond. But if these do, their moments, their couplings and the gap may be false, and a form with shorter bonds may be more stable. An oxide may also seem much more stable than it is: of 36 with such moments, the U lowered the energy above the hull in 28, and by over 100 meV per atom in 11."]}, "run_times": {"relaxation_and_ground_state": ["The learned potential PET-MAD, first guess at the structure, which DFT may not use (46 atoms): 23 s on 4 vCPUs (AMD EPYC).", "r²SCAN+U single point, 56 runs: from 9 s (46 atoms, 24 k-points, light settings) to 6.3 min (92 atoms, 18 k-points, spin-polarised, light settings) on 16 vCPUs, summing to 74 min.", "r²SCAN+U search for the lowest filling of the orbitals (46 atoms, 6 k-points, spin-polarised, light settings): 2.5 min on 4 vCPUs (Intel Xeon).", "r²SCAN+U search for the lowest filling of the orbitals (46 atoms, 8 k-points, spin-polarised, light settings): 2.8 min on 16 vCPUs (AMD EPYC).", "r²SCAN+U relaxation, 19 runs (spin-polarised): from 18 s (46 atoms, 16 k-points, 6 steps) to 15 min (46 atoms, 80 k-points, 10 steps) on 16 vCPUs, summing to 72 min.", "r²SCAN+U relaxation, 5 runs (46 atoms, spin-polarised): from 4.9 min (3×3×3 k-mesh, 3 steps) to 37 min (3×3×3 k-mesh, 15 steps) on 32 vCPUs, summing to 69 min.", "r²SCAN+U relaxation (46 atoms, 80 k-points, spin-polarised, 2 steps): 5.2 min on 16 vCPUs (AMD EPYC).", "r²SCAN+U single point, 3 runs (46 atoms, 80 k-points, spin-polarised): 5.9 to 14 min each on 32 vCPUs (Intel Xeon), summing to 26 min.", "r²SCAN+U single point, 2 runs (46 atoms, 3×3×3 k-mesh, spin-polarised): 2.9 to 5.0 min each on 16 vCPUs (Intel Xeon).", "r²SCAN+U relaxation, unconverged, 2 runs (46 atoms, 3×3×3 k-mesh, spin-polarised, 30 steps): 46 to 83 min each on 32 vCPUs.", "r²SCAN+U single point with band energies, 2 runs (46 atoms, 80 k-points, spin-polarised): 87 s (bands at 51 k-points) and 1.8 min (bands at 95 k-points) on 16 vCPUs (AMD EPYC).", "Together these used 164 vCPU-hours."]}}